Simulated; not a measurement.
{"host": "amorphous MoN", "what": "The cells of an amorphous conductor, as hosts for diffusing guests.", "lab_check": "Only four hosts' densities were compared with measured ones, and with no pass mark. The main method's was 3% under that of Ta–Si–N (from Pokela et al.'s atomic density, 1991), 7% over that of Ni–P (Ogi et al., 2002), 0.2% under that of CuZr (as quoted in arXiv:2508.11989), and 3% under that of Pd₄Si (as quoted by Rodríguez et al., 2022).", "method": "Plane-wave PAW r²SCAN, with a Gaussian smearing of 0.1 eV. The lattices and values are on a shifted 2×2×2 mesh, and the atoms were last relaxed at the one k-point (¼, ¼, ¼). PBEsol's and RPBE's densities only scale those cells to the same pressure. The states at the Fermi level are a mean over 0.5 eV, of both spins. Neighbours lie within 0.45 Å of the sum of the two covalent radii.", "cells": "3 periodic cells with no surface, chosen from four or five for a low energy and no strong Bragg peak, though so small a cell can be partly ordered or demixed. Learned potentials quenched them from the melt (NEP89, under 1 GPa, at about 400 K/ps; PET-MAD-S 1.6 at about 200 K/ps), with springs to keep hot anions from pairing. The learned PET-MAD-S 1.6 annealed each briefly and kept whichever of 430 or more local disturbances, swaps of unlike atoms among them, lowered it, and r²SCAN relaxed it to about zero stress. Such a glass can still settle further, and a deposited film can be more porous, less pure or crystalline.", "atoms_in_a_cell": {"Mo": 56, "N": 56}, "in_r²SCAN_without_spin": {"density_g_cm3": 7.95, "one_cell's_rough_bulk_modulus_GPa": 240, "states_at_the_Fermi_level_per_eV_and_atom": 0.39, "mean_Bader_charges_e": {"Mo": 1.4, "N": -1.4}}, "density_g_cm3": {"r²SCAN": 7.95, "PBEsol": 8.08, "RPBE": 7.75}, "neighbours_in_r²SCAN": {"Mo around Mo": {"count": 8.46, "mean_Å": 3.01}, "N around Mo": {"count": 4.56, "mean_Å": 2.1}, "Mo around N": {"count": 4.56, "mean_Å": 2.1}}, "cells_in_r²SCAN_Å": [{"lattice": [[10.972, 0.082, -0.194], [0.08, 10.902, 0.227], [-0.195, 0.227, 11.0]], "atoms": "Mo 4.42 1.44 3.83; Mo 6.25 1.84 8.92; Mo 9.72 9.49 7.23; Mo 10.60 7.31 3.84; Mo 4.22 9.59 4.99; Mo 2.33 6.98 4.17; Mo 7.96 1.81 5.52; Mo 10.42 9.35 10.20; Mo 8.13 8.62 1.99; Mo 10.01 3.80 6.36; Mo 5.72 8.07 2.72; Mo 9.22 6.78 10.93; Mo 9.63 10.70 3.82; Mo 1.70 2.13 3.83; Mo 2.60 4.47 2.39; Mo 10.53 1.50 9.36; Mo 2.85 7.51 6.79; Mo 8.88 0.86 0.58; Mo 0.57 6.06 1.67; Mo 4.28 8.00 9.94; Mo 4.42 10.69 8.86; Mo 3.05 6.84 1.23; Mo 2.72 0.89 6.33; Mo 7.93 6.57 8.20; Mo 7.84 9.45 9.50; Mo 3.73 10.23 2.10; Mo 5.00 6.24 4.96; Mo 1.26 4.39 7.89; Mo 1.37 8.92 2.10; Mo 6.06 8.23 6.75; Mo 7.02 3.08 3.34; Mo 8.03 5.75 2.65; Mo 5.39 5.21 2.19; Mo 9.77 2.52 3.33; Mo 8.40 3.70 0.59; Mo 1.61 4.35 5.26; Mo 6.49 6.13 10.75; Mo 3.74 4.66 10.59; Mo 3.67 2.56 8.37; Mo 0.97 9.29 5.19; Mo 10.71 0.99 5.77; Mo 0.80 3.79 10.98; Mo 5.83 2.94 0.62; Mo 7.54 5.38 5.66; Mo 8.10 7.96 4.84; Mo 5.84 9.75 0.38; Mo 0.63 6.62 9.89; Mo 9.76 4.55 8.96; Mo 0.30 7.21 7.10; Mo 2.16 10.97 10.53; Mo 5.40 0.94 6.29; Mo 4.24 3.51 5.84; Mo 6.55 10.81 2.95; Mo 1.17 0.91 1.48; Mo 1.54 9.88 8.05; Mo 5.53 5.96 7.83; N 5.75 10.89 4.77; N 4.46 7.64 7.94; N 7.10 1.84 7.29; N 7.82 8.58 7.70; N 1.05 7.67 0.52; N 2.39 3.74 9.50; N 8.60 4.89 7.28; N 3.82 6.14 3.07; N 0.17 8.47 8.76; N 5.27 9.99 7.18; N 1.81 6.30 8.27; N 10.07 8.37 5.51; N 2.02 5.38 0.24; N 6.51 4.99 3.90; N 1.04 3.01 2.06; N 2.66 9.02 3.72; N 6.23 8.24 10.27; N 8.16 5.42 9.97; N 5.65 4.75 6.34; N 8.92 8.45 0.08; N 1.32 0.48 4.84; N 5.85 2.51 4.96; N 3.13 5.76 5.67; N 10.22 1.02 2.11; N 5.01 3.22 9.72; N 2.37 2.94 6.65; N 4.43 8.41 1.17; N 6.64 6.70 1.56; N 1.22 1.85 10.68; N 9.17 11.10 10.07; N 9.61 6.99 2.02; N 0.72 10.15 0.69; N 2.87 1.04 2.48; N 0.08 2.83 4.98; N 7.32 2.26 10.77; N 8.02 9.66 3.74; N 2.72 9.49 6.38; N 0.18 5.40 6.28; N 8.96 11.03 5.85; N 3.22 3.44 4.04; N 2.60 0.87 8.45; N 0.89 5.56 3.64; N 9.85 3.23 10.52; N 7.55 10.46 1.18; N 6.34 10.87 9.64; N 10.85 9.27 3.16; N 8.81 3.96 2.50; N 5.87 1.80 2.29; N 4.21 10.93 0.23; N 8.96 6.19 4.47; N 10.74 11.11 7.90; N 4.14 3.72 1.45; N 10.76 2.97 8.00; N 5.85 8.18 4.77; N 4.80 5.98 9.69; N 2.88 9.27 9.45"}, {"lattice": [[10.745, -0.16, 0.003], [-0.158, 11.003, 0.126], [0.003, 0.126, 10.797]], "atoms": "Mo 9.17 3.58 7.97; Mo 5.81 1.86 1.58; Mo 0.58 5.77 7.86; Mo 2.75 4.66 9.09; Mo 7.71 9.69 6.58; Mo 2.76 1.28 2.29; Mo 5.55 7.76 6.72; Mo 2.64 6.75 2.23; Mo 8.92 2.36 2.46; Mo 10.03 4.46 4.41; Mo 3.19 9.69 1.79; Mo 5.65 3.30 9.71; Mo 3.56 5.51 5.98; Mo 1.84 7.57 4.80; Mo 0.59 6.08 10.82; Mo 9.36 9.93 9.04; Mo 3.58 7.36 10.30; Mo 5.95 5.65 0.41; Mo 0.82 3.78 1.82; Mo 4.44 2.36 7.04; Mo 7.20 10.73 3.59; Mo 0.59 9.54 7.28; Mo 7.45 3.05 4.81; Mo 5.93 9.48 1.47; Mo 1.91 0.17 4.90; Mo 10.24 9.60 3.38; Mo 2.30 0.78 7.63; Mo 5.23 5.80 8.45; Mo 0.23 0.85 1.22; Mo 8.12 7.19 7.87; Mo 8.03 4.98 2.80; Mo 7.68 7.79 3.28; Mo 5.39 6.21 3.16; Mo 8.55 9.98 0.93; Mo 5.20 1.01 4.16; Mo 6.77 0.97 6.80; Mo 10.28 6.82 2.67; Mo 4.64 9.33 4.26; Mo 3.02 4.01 3.81; Mo 6.49 8.70 9.27; Mo 7.84 1.57 9.71; Mo 3.70 3.78 1.20; Mo 2.42 2.01 10.50; Mo 9.69 1.21 6.36; Mo 10.02 7.88 5.37; Mo 10.69 1.67 9.13; Mo 0.46 2.02 3.91; Mo 7.24 5.86 5.45; Mo 1.48 3.56 6.92; Mo 0.05 8.66 0.51; Mo 8.90 3.83 10.79; Mo 2.81 7.40 7.67; Mo 4.17 10.16 6.73; Mo 2.33 9.83 9.97; Mo 8.97 6.60 10.51; Mo 5.20 0.28 10.10; N 5.92 9.81 7.67; N 2.96 8.42 3.26; N 8.24 5.48 7.01; N 1.09 3.91 3.89; N 9.57 0.47 10.31; N 6.85 10.36 10.51; N 6.83 6.56 9.46; N 8.07 2.55 6.71; N 6.20 7.52 1.84; N 5.71 2.35 5.59; N 6.00 1.54 8.64; N 0.86 9.36 5.08; N 8.45 8.36 9.77; N 6.11 7.53 4.57; N 9.14 0.11 2.34; N 5.42 5.68 6.38; N 3.52 0.84 5.91; N 0.88 7.45 6.81; N 8.48 0.22 7.70; N 9.36 2.39 4.56; N 3.70 8.36 5.86; N 0.15 6.41 4.54; N 9.22 8.37 1.89; N 3.43 10.85 3.69; N 8.47 9.20 4.56; N 5.69 3.72 0.85; N 6.17 10.49 5.32; N 4.65 7.76 8.68; N 9.36 8.61 7.20; N 4.74 0.23 1.22; N 4.16 5.99 1.23; N 7.72 2.06 0.81; N 10.23 2.51 0.84; N 4.45 3.92 8.27; N 0.45 9.26 9.40; N 9.97 5.17 9.42; N 0.22 0.44 7.82; N 4.16 2.57 3.04; N 7.91 5.36 0.89; N 3.19 3.57 5.83; N 3.44 0.56 9.30; N 2.02 8.25 0.77; N 3.37 5.98 4.04; N 1.96 3.94 0.11; N 2.62 9.63 7.90; N 10.50 4.33 6.50; N 1.02 0.24 3.01; N 6.44 4.65 3.91; N 0.97 1.78 5.90; N 6.96 1.74 3.25; N 0.95 5.76 1.94; N 4.28 9.14 0.13; N 1.79 2.64 8.61; N 7.58 3.56 9.23; N 2.01 0.07 0.60; N 1.97 6.56 9.40"}, {"lattice": [[10.709, -0.1, 0.072], [-0.103, 10.941, 0.046], [0.073, 0.045, 10.838]], "atoms": "Mo 10.39 4.84 0.56; Mo 5.39 1.76 3.06; Mo 2.46 1.30 9.86; Mo 8.52 4.06 5.64; Mo 5.12 2.84 10.85; Mo 2.33 4.77 8.38; Mo 0.37 3.41 7.46; Mo 2.47 1.32 2.03; Mo 6.10 9.10 6.43; Mo 10.34 8.18 2.04; Mo 7.65 3.47 9.11; Mo 4.09 2.62 8.15; Mo 4.34 7.75 8.46; Mo 0.81 7.05 9.23; Mo 7.87 2.11 3.93; Mo 2.69 9.34 2.45; Mo 8.10 9.84 4.65; Mo 1.05 9.06 4.67; Mo 8.24 0.53 6.72; Mo 3.65 8.42 5.14; Mo 7.65 8.12 1.69; Mo 4.37 0.01 8.09; Mo 10.30 0.21 3.09; Mo 9.03 8.37 10.40; Mo 9.70 5.16 3.16; Mo 2.49 9.14 10.42; Mo 4.60 6.80 2.71; Mo 8.23 7.30 5.11; Mo 2.06 8.61 7.31; Mo 5.17 5.18 5.41; Mo 1.91 6.85 0.83; Mo 5.82 1.32 5.68; Mo 7.80 2.77 0.93; Mo 5.33 9.74 3.71; Mo 7.93 10.87 1.08; Mo 9.45 1.37 9.45; Mo 0.33 0.88 5.65; Mo 5.48 5.10 8.29; Mo 6.88 5.19 2.95; Mo 2.94 4.06 0.52; Mo 3.81 4.15 3.32; Mo 0.12 10.60 10.87; Mo 0.90 3.07 3.68; Mo 7.42 5.98 10.69; Mo 0.75 5.45 5.67; Mo 7.19 10.19 9.10; Mo 2.11 6.65 3.62; Mo 5.55 10.74 10.80; Mo 9.12 8.89 7.09; Mo 5.50 8.06 0.10; Mo 7.07 7.48 8.31; Mo 3.04 3.22 5.57; Mo 3.12 0.34 4.70; Mo 9.19 5.68 8.34; Mo 10.47 2.07 1.05; Mo 0.41 10.69 8.06; N 8.74 7.03 2.99; N 0.39 8.47 10.86; N 0.35 3.95 2.02; N 3.99 0.04 2.77; N 6.25 6.53 1.52; N 3.90 4.46 6.99; N 3.16 5.64 1.92; N 6.16 9.53 1.61; N 4.39 9.39 9.71; N 9.44 6.31 10.23; N 3.99 6.59 4.61; N 0.10 8.65 8.03; N 4.50 1.22 9.75; N 1.50 5.22 10.31; N 0.38 6.44 2.01; N 4.00 2.74 1.79; N 9.77 5.83 5.06; N 6.05 3.05 8.24; N 5.69 6.57 9.63; N 8.72 9.71 2.63; N 1.72 2.48 0.47; N 2.00 10.71 0.74; N 2.29 10.45 8.72; N 9.48 3.18 10.40; N 4.95 3.12 4.84; N 6.33 1.28 1.12; N 1.11 2.62 5.80; N 1.93 2.63 8.51; N 6.62 4.12 10.82; N 6.61 8.36 4.52; N 5.45 6.70 7.03; N 8.42 6.81 7.02; N 10.08 1.30 7.55; N 9.75 8.66 5.15; N 6.40 0.02 7.34; N 8.46 4.77 1.57; N 6.64 3.32 2.75; N 9.08 3.83 7.62; N 2.66 6.80 8.33; N 0.67 9.66 2.80; N 7.09 5.33 4.95; N 0.49 5.51 7.69; N 1.41 1.06 3.72; N 8.83 1.47 2.23; N 7.41 2.46 5.95; N 4.08 9.16 6.96; N 3.89 1.23 6.45; N 6.65 0.41 4.04; N 8.83 10.46 10.18; N 1.54 10.39 6.11; N 2.06 4.62 4.33; N 9.52 3.37 4.10; N 1.44 7.32 5.70; N 9.26 0.70 4.82; N 4.07 4.20 9.62; N 3.62 8.11 1.07"}], "run_times": ["r²SCAN relaxations of a host's cell, and its pressures in PBEsol and RPBE, in the DFT code, 3 runs (112 atoms): 36 to 66 s each on one H200.", "r²SCAN relaxations of a host's cell, and its pressures in PBEsol and RPBE, in the DFT code (112 atoms): 46 s on one H100.", "a search for open vacancies on the learned potential PET-MAD-S 1.6, 3 runs (112 atoms): 1,402 to 2,571 s each on 8 vCPUs (AMD EPYC, Intel Xeon).", "a search for paths on the learned potential PET-MAD-S 1.6, 3 runs (111 atoms): 1,663 to 2,738 s each on 4 vCPUs (AMD EPYC, Intel Xeon).", "r²SCAN relaxations and elastic bands in the DFT code, for a hop into a vacancy, 6 runs (111 atoms): 49 to 78 s each on one H200.", "r²SCAN relaxations and elastic bands in the DFT code, for a hop into a vacancy, 6 runs (111 atoms): 47 to 77 s each on one H100.", "searches for lower electronic states, and single points in r²SCAN, PBEsol and RPBE, in the DFT code, 2 runs (112 atoms): 28 to 36 s each on one H200.", "searches for lower electronic states, and single points in r²SCAN, PBEsol and RPBE, in the DFT code (112 atoms): 51 s on one H100.", "r²SCAN relaxations at two volumes in the DFT code (112 atoms): 20 s on one H200."]}